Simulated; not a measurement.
{"formula": "NaLi2LaAs2", "space_group": "P-3m1", "property": "spin–orbit splittings at the band edges", "method": {"name": "r²SCAN with spin–orbit coupling", "program": "dft", "known_error": "In our tests on 11 semiconductors with no atom heavier than tellurium, r²SCAN's split-off energies were typically 5% under the measured ones (in Carrier and Wei, arXiv:cond-mat/0403409), while its gaps are usually too narrow, and its spin splittings have had only one test against measurement (Sakano et al., arXiv:1205.3005)."}, "notes": ["The bands, and so the gap, were made self-consistent with spin–orbit coupling, with no atom moved.", "The crystal has an inversion, which with time reversal keeps every level twofold, so no band's spins are split."], "values": {"r²SCAN_gap_without_the_coupling_eV": 0.96, "r²SCAN_gap_with_the_coupling_eV": 0.91, "valence_top_at": "Γ", "conduction_bottom_at": "L", "valence_split_off_energy_eV": 0.26, "valence_spin_splitting_meV": 0, "valence_spin_splitting_coefficient_α_eV_Å": 0, "conduction_spin_splitting_meV": 0, "conduction_spin_splitting_coefficient_α_eV_Å": 0}, "structure": {"cell": {"a": 4.435, "c": 7.255}, "sites": [["Na", "1a", 0, 0, 0], ["Li", "2d", "1/3", "2/3", 0.1554], ["La", "1b", 0, 0, 0.5], ["As", "2d", "1/3", "2/3", 0.7511]], "relaxed_in": "r²SCAN", "starting_structure": "a calculated one, made by putting other elements into a structure from the Materials Project or the Crystallography Open Database and relaxing it with the learned potential PET-OMat"}, "ground_state": {"method": "r²SCAN", "program": "dft", "energy_above_hull_meV_per_atom": 0, "magnetic_order": "none"}, "notes_on_the_results": {"notes": ["Without the coupling, the valence edge at Γ has three levels within 153 meV. With it, the second pair of levels there lies 114 meV lower than the first, and the third 345 meV lower. That fits one threefold level which the crystal field has split, with a split-off energy of 264 meV, though the levels' orbitals weren't examined.", "Without the coupling, the conduction edge isn't a threefold level that lies clear of the other bands, so it gets no split-off energy.", "The remaining notes are on the crystal's structure and ground state.", "At its size, the gap in r²SCAN is typically 20 to 40% too narrow, by our tests, and can be under half the real one."]}, "run_times": {"this_property": ["r²SCAN+SOC single point with band energies (6 atoms, 100 k-points, with a search for the band edges over many further k-points): 5 s on 16 vCPUs (AMD EPYC)."]}}